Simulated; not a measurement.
{"title": "A matched pair for the selective deposition of Mo: MoCl₅, with pyrrole as the inhibitor, on TiN(100) and on Al₂O₃", "precursor": "MoCl₅ [molybdenum pentachloride]", "inhibitor": "pyrrole", "co-reactant": "H₂ [hydrogen]", "series": ["Selective deposition: MoCl₅ [molybdenum pentachloride], after each inhibitor, on two surfaces. The first is bare TiN(100), and the second is amorphous Al₂O₃ with 7.2 OH per nm²"], "method": "Plane-wave PAW DFT, on periodic slabs. Learned potentials quenched any glass and proposed the poses and paths, and r²SCAN+rVV10 refined the lowest, so it gives the structures, bond lengths and charges. The other functionals' energies are single points on those structures, with hybrids only where the slab has a gap. A lower pose or path may exist, and only a few sorts of first reaction were searched. On a layer those were up to three sorts at what is left of the surface, and one attack on the inhibitor.", "known_errors": "Such calculations failed our test of whether they predict a measured selectivity. A kinetic rule, which we fixed beforehand, turned their energies into a call of growth on one surface, on the other, or with no selectivity. It was right for 22 of 50 published cases (44%), where always saying “no selectivity” is right for 25. Of the 25 selective cases it got 6 and had 3 backwards, and it called 9 of the other 25 selective. Where all the functionals agreed it was right for 19 of 38. On 24 further cases it got 11, as does that same guess. This tests the slabs, the energies and that rule together, and says nothing of any one energy's accuracy. The simpler comparisons of rates that are given here weren't tested themselves, and neither they nor the methods' agreement should be read as a forecast of whether or where a film grows. Each surface is one small, ideal patch, which is taken to stay as it is. A rate is that of the most reactive site that was found, however scarce, so a face with few such sites can seem as reactive as one with many. Steps, grain boundaries, dirt, later reactions, the precursor's decomposition in the gas and the growth of nuclei are left out, so a ratio of first steps' rates isn't a film's selectivity. This method's transition states missed our check against measurements: r²SCAN+rVV10 put 18 of 19, mostly of small molecules on silicon and metals, lower against the gas than experiments do, and was off by 0.38 eV on average (76% of their mean size, or 3.7 decades in a rate at 250 °C), and rev-vdW-DF2 by 0.30 eV (59%). A second check judged r²SCAN+rVV10's mean errors by pass marks that we fixed beforehand. Its measurements are mostly of small molecules, and its desorptions mostly of weakly bound ones, near 200 K. The 55 free-energy barriers to desorption from metals were 22% off, mostly too high, which passes, but is no better than guessing one value for all (rev-vdW-DF2 was 30% off, mostly too low, and misses). Without Au and Ag r²SCAN+rVV10's error is 32%, which would miss. The 31 on bare oxides and graphite were 18% off, which passes (rev-vdW-DF2 was 29% off, and misses). The 20 prefactors of desorption were 1.5 decades off, mostly too high, which only just passes, but is no better than guessing one value for all. The 16 free-energy barriers to a first reaction on metals were 26% off, mostly too low, which misses (rev-vdW-DF2 was 26% off, mostly too low, and misses). The 14 free-energy barriers to a layer's decomposition on metals were 51% off, mostly too high, which misses, and is no better than guessing one value for all (rev-vdW-DF2 was 50% off, and misses). The worst was four times too high, in a perfect layer that left its fragments no free site, and 3 more layers gave no value. The 10 chances that a precursor reacts at a collision were 4.2 decades off, too high in 8, which misses, and is no better than guessing one value for all (rev-vdW-DF2 was 4.0 decades off, too high in 8, and misses). About half of those references are our estimates from the dose that saturates a face, whereas the calculation is for its best site. The 12 chances that H₂ or CH₄ reacts at a collision with a metal were 1.6 decades off, too high in 12, which passes (rev-vdW-DF2 was 1.0 decades off, too high in 10, and passes). The 43 full layers' densities were 27% off, which misses. On metals the outcome was right for 42 of 43 molecules that react on heating, and 18 of 27 that leave whole, which misses. Another 5 of its slowest cases hadn't ended. No rate was checked for a precursor of Mo, Ru or Hf, on a native oxide, or for any precursor on a layer. The Al₂O₃ slab isn't in its lowest form. The values here count from the slab as it was prepared, unless they say otherwise.", "definitions": "Energies are electronic ones, in eV, with no zero-point term. A binding energy, a top and a reaction energy count from the surface and the molecule apart, and are negative where they lie lower. A reaction's top is its highest saddle, or what stands in for one, and its products may lie higher still. Its barrier is that top above the whole molecule's bound state, as it's given. No barrier was searched between that state and the gas or a path's start, so the desorption barrier is taken as the binding's size. A reaction's values are those of the site where its path was followed, and its product may lie lower at another. A table of the fastest reaction's rates takes each method's own fastest at each temperature. But on a layer each reaction's way in from the gas was followed too, and gives the top where it's the harder step. A layer's loss counts from the intact layer, with any co-reactant apart. It's that of one of the better-held molecules, so a weaker one may go sooner, and the last ones later. A method that has no value for it is given r²SCAN+rVV10's in the fates. Those and the uptakes are a freshly dosed layer's, before any co-reactant. A star marks what is bound to the surface, and ·H a molecule or ligand that has taken up a hydrogen.", "rates": {"about": "Rates are by transition-state theory, from each named method's energies on r²SCAN+rVV10's structures, with a value for each temperature. The spread is the range of the methods' logarithms. rev-vdW-DF2 and optB88-vdW are close kin, so their agreement shows little. Gases are ideal, with their translation, rigid rotation, symmetry number and spin. Calculated vibrations are r²SCAN+rVV10's harmonic ones, of the whole molecule and of the surface's light atoms that it engages. A small imaginary one counts as real, and any under 50 cm⁻¹ is raised to that. Vibrations from the clean face are r²SCAN+rVV10's harmonic ones for the same sort of state without the inhibitor, so they leave out any entropy that crowding takes. Estimated vibrations come from a rule of ours, which turns a gas's rigid motions into soft vibrations and is fitted to calculated ones, so their prefactors are only typical ones. On 919 calculated states, most of them outside that fit, it misses the free energy's thermal part by 12% on average (about 13-fold in a rate at 280 °C), and by far more with bulky ligands, so it's shifted to match a like calculated state where there is one. Every site is taken to cover 0.2 nm², to match the calculated one, to ignore its neighbours and to trap each molecule that strikes it while it's empty. Desorption follows from that by detailed balance. “At once” marks a constant over kT/h, about 10¹³ s⁻¹, where this theory fails and no spread is given. A reaction's rate is how fast an unreacted site is converted for good, if that were its only reaction. A product can fall back until its by-product leaves, or until a further step uses it up, which is assumed to take a second. Only the time that a site spends unreacted is counted, so a rate can exceed that step's. A layer's group that leaves as a molecule counts as lost only once it's in the gas. An H atom that splits off an arriving molecule on a metal is assumed not to return. The rate includes the wait for a molecule, so it can't exceed the collisions, and methods that all reach that limit may still differ on the barrier. Tunnelling, other conformers and a weakly bound molecule's free gliding are left out, so the spread isn't the whole error. These are single steps on an ideal face, and not rates of growth.", "celsius": [250, 400, 550], "pressures_Pa": {"precursor": 10, "inhibitor": 100, "co-reactant": 100}}, "surfaces": {"TiN(100)": {"is": "bare TiN(100)", "work_function_eV": {"r²SCAN+rVV10": 2.79}}, "Al₂O₃": {"is": "amorphous Al₂O₃ with 7.2 OH per nm²", "note": "This is one patch of 1.1 nm² of one glass, whose sites differ from each other and from other patches'.", "its_form_here": "These are the values of another form of the surface, 0.15 eV below the prepared one in r²SCAN+rVV10, to which it relaxed once a molecule was taken off.", "slab's_band_edges_from_the_vacuum_eV": {"r²SCAN+rVV10": {"highest_filled": -6.02, "lowest_empty": -1.62}, "HSE06-D3(BJ)": {"highest_filled": -6.81, "lowest_empty": -1.44}}}}, "precursor_on_the_clean_surfaces": {"TiN(100)": {"cell": "1.16 nm², 104 atoms before the gas, 3×3 k-points and 510 eV", "whole_molecule": {"held_by": "4 bonds between its Cl and the face's Ti and 1 bond between its Mo and the face's N", "shortest_distances_Å": {"its Cl to the face's Ti": 2.42, "its Mo to the face's N": 2.23}, "its_most_stretched_bond": "Mo–Cl, by 10%", "bader_charge_of_the_bound_molecule_e": -1.43, "binding_energy_eV": {"r²SCAN+rVV10": -6.57, "rev-vdW-DF2": -5.69, "optB88-vdW": -5.89, "spread": "0.88 eV (13%)"}, "vibrations": "calculated", "desorption": {"log10_prefactor_per_second_at_400_C": 18.9, "log10_rate_constant_per_second": {"r²SCAN+rVV10": [-43.1, -29.3, -20.5], "rev-vdW-DF2": [-34.6, -22.7, -15.1], "optB88-vdW": [-36.6, -24.2, -16.4], "spread": [8.5, 6.6, 5.4]}}}, "fastest_reaction_by_r²SCAN+rVV10_at_400_C": {"equation": "MoCl₅ → MoCl₄* + Cl*", "doubts": ["Some of these results are doubtful; see the notes after them."], "sort": "scission of its Mo–Cl bond", "lengths_at_its_top_Å": {"Mo–Cl, parting": 3.46}, "bader_charge_of_the_gas's_atoms_at_its_end_e": -1.78, "reaction_energy_eV": {"r²SCAN+rVV10": -6.79, "rev-vdW-DF2": -5.97, "optB88-vdW": -6.19, "spread": "0.82 eV (12%)"}, "vibrations": "calculated", "log10_prefactor_per_second_at_400_C": 12.8, "notes_on_the_results": {"doubts": ["By r²SCAN+rVV10 at 400 °C its product mostly falls back, so its rate rests on the assumed further step, and would be higher if that is quicker."]}}}}, "inhibitor_on_the_clean_surfaces": {"TiN(100)": {"cell": "1.16 nm², 104 atoms before the gas, 3×3 k-points and 510 eV", "whole_molecule": {"held_by": "no bond or hydrogen bond, going by distances", "shortest_distances_Å": {"its C to the face's Ti": 2.96}, "bader_charge_of_the_bound_molecule_e": 0.01, "binding_energy_eV": {"r²SCAN+rVV10": -0.8, "rev-vdW-DF2": -0.67, "optB88-vdW": -0.77, "spread": "0.13 eV (16%)"}, "vibrations": "calculated", "desorption": {"log10_prefactor_per_second_at_400_C": 15.8, "log10_rate_constant_per_second": {"r²SCAN+rVV10": [9.4, 10.9, 11.8], "rev-vdW-DF2": [10.7, 11.9, 12.6], "optB88-vdW": [9.7, 11.1, 11.9], "spread": [1.3, 1.0, 0.8]}}}, "fastest_reaction_by_r²SCAN+rVV10_at_400_C": {"equation": "pyrrole → NC₄H₄* + H*, by N–H scission, with the H going to the face's N", "doubts": ["Some of these results are doubtful; see the notes after them."], "sort": "scission of its N–H bond at the face's N", "lengths_at_its_top_Å": {"N–H, parting": 1.37, "H–N, forming": 1.22}, "bader_charge_of_the_gas's_atoms_at_its_end_e": -0.34, "vibrations": "calculated", "log10_prefactor_per_second_at_400_C": 12.6, "notes_on_the_results": {"doubts": ["By r²SCAN+rVV10 at 400 °C its H could return within a second, so its rate holds only if that H is carried off."]}}, "other_reactions": [{"equation": "pyrrole → C₄H₄N* + H*, by C–H scission, with the H going to the face's N", "notes_on_the_results": {"doubts": ["At 400 °C its product mostly falls back."]}}, {"equation": "pyrrole → C₄H₄N* + H*, by C–H scission, on the face's metal atoms"}]}, "Al₂O₃": {"doubts": ["Some of these results are doubtful; see the notes after them."], "whole_molecule": {"held_by": "1 hydrogen bond between its H and the face's O", "shortest_distances_Å": {"its H to the face's O": 1.87}, "bader_charge_of_the_bound_molecule_e": 0.02, "binding_energy_eV": {"r²SCAN+rVV10": -0.99, "rev-vdW-DF2": -0.9, "optB88-vdW": -1.05, "HSE06-D3(BJ)": -1.08, "ωB97M-V": -1.0, "spread": "0.18 eV (18%)"}, "vibrations": "calculated", "desorption": {"log10_prefactor_per_second_at_400_C": 16.3, "log10_rate_constant_per_second": {"r²SCAN+rVV10": [8.1, 10.0, 11.1], "rev-vdW-DF2": [9.1, 10.7, 11.7], "optB88-vdW": [7.6, 9.6, 10.8], "HSE06-D3(BJ)": [7.3, 9.3, 10.6], "ωB97M-V": [8.0, 9.9, 11.1], "spread": [1.4, 1.1]}}}, "fastest_reaction_by_r²SCAN+rVV10_at_400_C": {"equation": "OH* + pyrrole → NC₄H₄* + H₂O", "sort": "condensation of its N–H with the face's O–H group", "lengths_at_its_top_Å": {"N–H, parting": 1.39, "H–O, forming": 1.16, "Al–N, forming": 2.13}, "desorption_barrier_of_the_by_product_eV": {"r²SCAN+rVV10": 1.11, "rev-vdW-DF2": 0.94, "optB88-vdW": 0.99, "HSE06-D3(BJ)": 1.0, "ωB97M-V": 1.03, "spread": "0.17 eV (15%)"}, "vibrations": "calculated", "log10_prefactor_per_second_at_400_C": 11.6}, "other_reactions": [{"equation": "pyrrole → NC₄H₄* + H*, by N–H scission", "notes_on_the_results": {"doubts": ["At 400 °C its product mostly falls back."]}}], "notes_on_the_results": {"doubts": ["One of the face's protons moved to, or well towards, another atom under the bound molecule. The binding includes that, and no barrier to it was searched for."]}}}, "inhibitor_layers": {"TiN(100)": {"form": "a layer of C₄H₄N from pyrrole, held by N–Ti bonds (pyrrole → C₄H₄N* + ½ H₂)", "molecules_in_the_cell": 7, "molecules_per_nm2": 3.9, "height_Å": 4.4, "bonds_to_the_face": {"C–Ti": {"for_each_molecule": 0.4}, "N–Ti": {"for_each_molecule": 1.0, "mean_Å": 2.07}}, "share_of_the_face_hidden_from_above": 0.86, "widest_opening_with_one_missing_Å": 3.9, "energy_of_adding_the_first_eV": {"r²SCAN+rVV10": -1.28, "rev-vdW-DF2": -1.03, "optB88-vdW": -1.18, "spread": "0.25 eV (20%)"}, "loss_by_H₂": {"equation": "C₄H₄N* + H₂ → pyrrole + H*", "doubts": ["Some of these results are doubtful; see the notes after them."], "reaction_energy_with_the_by_product_in_the_gas_eV": {"r²SCAN+rVV10": 1.05, "rev-vdW-DF2": 0.96, "optB88-vdW": 1.14, "spread": "0.18 eV (17%)"}, "vibrations": "calculated", "log10_rate_per_molecule_per_second": {"r²SCAN+rVV10": [-4.5, -1.6], "rev-vdW-DF2": [-4.9, -3.0], "optB88-vdW": [-5.0, -3.1, -1.9]}, "notes_on_the_results": {"doubts": ["A path with a saddle 0.15 eV lower was passed over, for its poorer product or its other stages.", "This is of H₂'s binding. The face has rearranged under the bound molecule, in that 1 of its Ti–C bonds parted. The binding includes that, and no barrier to it was searched for."]}}}, "Al₂O₃": {"form": "a layer of C₄H₄N from pyrrole, held by N–Al bonds, in place of some of the face's OH (pyrrole + OH* → C₄H₄N* + H₂O)", "molecules_in_the_cell": 3, "height_Å": 2.5, "bonds_to_the_face": {"N–Al": {"for_each_molecule": 1.0, "mean_Å": 1.89}}, "hydrogen_bonds": {"the face's O–H to its N": {"for_each_molecule": 0.3, "mean_Å": 2.15}}, "share_of_the_face_hidden_from_above": 0.63, "widest_opening_from_above_Å": 4.7, "widest_opening_with_one_missing_Å": 5.8, "face's_protons_left_in_the_cell": {"O–H": 5}, "energy_of_adding_the_first_eV": {"r²SCAN+rVV10": 0.09, "rev-vdW-DF2": 0.14, "optB88-vdW": 0.05, "HSE06-D3(BJ)": -0.05, "ωB97M-V": -0.01, "spread": "0.19 eV"}, "loss_by_heat": {"equation": "C₄H₄N* + H* → pyrrole", "reaction_energy_with_the_by_product_in_the_gas_eV": {"r²SCAN+rVV10": 0.53, "rev-vdW-DF2": 0.36, "optB88-vdW": 0.48, "HSE06-D3(BJ)": 0.63, "ωB97M-V": 0.55, "spread": "0.27 eV (51%)"}, "vibrations": "calculated", "log10_rate_per_molecule_per_second": {"r²SCAN+rVV10": [8.2, 9.3, 10.0], "rev-vdW-DF2": [8.7, 9.7, 10.3], "optB88-vdW": [8.6, 9.6, 10.2], "HSE06-D3(BJ)": [7.7, 8.9, 9.7], "ωB97M-V": [7.3, 8.6, 9.4], "spread": [1.4, 1.1, 0.9]}}, "loss_by_H₂": {"equation": "C₄H₄N* + H₂ → pyrrole + H*", "doubts": ["Some of these results are doubtful; see the notes after them."], "reaction_energy_with_the_by_product_in_the_gas_eV": {"r²SCAN+rVV10": 1.58, "rev-vdW-DF2": 1.5, "optB88-vdW": 1.68, "HSE06-D3(BJ)": 1.54, "ωB97M-V": 1.54, "spread": "0.18 eV (11%)"}, "vibrations": "calculated", "log10_rate_per_molecule_per_second": {"r²SCAN+rVV10": [-12.5, -9.0, -6.8], "rev-vdW-DF2": [-13.4, -9.7, -7.3], "optB88-vdW": [-13.8, -10.0, -7.6], "HSE06-D3(BJ)": [-12.3, -8.8, -6.6], "ωB97M-V": [-13.5, -9.8, -7.4], "spread": [1.5, 1.2, 1.0]}, "notes_on_the_results": {"doubts": ["A stretch of its way has no located saddle, and a higher one may lie there."]}}, "notes_on_the_results": {"doubts": ["By r²SCAN+rVV10 this form wouldn't be taken up in 100 s at 100 Pa and then stay for a second, between 100 and 300 °C, so the layer may not form."]}}}, "precursor_on_a_full_layer": {"TiN(100)": {"cell": "1.78 nm², with 223 atoms in the slab and its layer, 2×2 k-points and a cutoff of 510 eV", "whole_molecule": {"held_by": "bonding of its Cl to the face's Ti and bonding of its Mo to an inhibitor's N", "shortest_distances_Å": {"its Mo to an inhibitor's N": 2.32, "its Cl to the face's Ti": 2.39}, "height_of_its_Mo_above_the_undisturbed_layer's_highest_heavy_atom_Å": -0.4, "bader_charge_of_the_bound_molecule_e": -0.94, "binding_energy_eV": {"r²SCAN+rVV10": -2.27, "rev-vdW-DF2": -1.61, "optB88-vdW": -1.97, "spread": "0.66 eV (29%)"}, "vibrations": "estimated", "desorption": {"log10_prefactor_per_second_at_400_C": 19.3, "log10_rate_constant_per_second": {"r²SCAN+rVV10": [2.9, 5.9], "rev-vdW-DF2": [7.9, 9.9], "optB88-vdW": [1.1, 5.1, 7.7]}}}, "reactions": "The products of scission of its Mo–Cl bond didn't keep their bonds as DFT relaxed them. The products of an attack at the N that anchors the inhibitor, with a ligand going to the face's Ti were only the bound precursor, with a bridging ligand."}, "Al₂O₃": {"note": "These take the layer as given, though r²SCAN+rVV10 doesn't show it to stay at 250 or 400 or 550 °C.", "whole_molecule": {"held_by": "bonding of its Cl to the face's Al and hydrogen bonding of its Cl to the face's H", "shortest_distances_Å": {"its Cl to the face's H": 2.33, "its Cl to the face's Al": 2.4}, "height_of_its_Mo_above_the_undisturbed_layer's_highest_heavy_atom_Å": 0.2, "bader_charge_of_the_bound_molecule_e": -0.74, "binding_energy_eV": {"r²SCAN+rVV10": -1.51, "rev-vdW-DF2": -1.24, "optB88-vdW": -1.54, "HSE06-D3(BJ)": -1.72, "spread": "0.48 eV (32%)"}, "vibrations": "estimated", "desorption": {"log10_prefactor_per_second_at_400_C": 17.4, "log10_rate_constant_per_second": {"r²SCAN+rVV10": [4.2, 7.1, 9.0], "rev-vdW-DF2": [6.8, 9.2, 10.7], "optB88-vdW": [3.9, 6.9, 8.8], "HSE06-D3(BJ)": [2.2, 5.6, 7.7], "spread": [3.0]}}}, "other_reactions": [{"equation": "MoCl₅ → MoCl₄* + Cl*", "doubts": ["Some of these results are doubtful; see the notes after them."], "notes_on_the_results": {"doubts": ["At 400 °C its product mostly falls back.", "Other bonds changed too, or an inhibitor was pushed up, and the energies include that."]}}]}}, "precursor_on_a_layer_with_one_molecule_missing": {"TiN(100)": {"cell": "1.78 nm², with 214 atoms in the slab and its layer, 2×2 k-points and a cutoff of 510 eV", "not_searched": ["No further reaction was searched, since in the learned potential the precursor reacts freely with the face itself."], "whole_molecule": {"held_by": "bonding of its Cl to the face's Ti", "shortest_distances_Å": {"its Cl to the face's Ti": 2.42}, "height_of_its_Mo_above_the_undisturbed_layer's_highest_heavy_atom_Å": -0.5, "bader_charge_of_the_bound_molecule_e": -1.27, "binding_energy_eV": {"r²SCAN+rVV10": -2.96, "rev-vdW-DF2": -2.1, "optB88-vdW": -2.49, "spread": "0.86 eV (29%)"}, "vibrations": "estimated", "desorption": {"log10_prefactor_per_second_at_400_C": 19.3, "log10_rate_constant_per_second": {"r²SCAN+rVV10": [-8.4, -2.2, 1.7], "rev-vdW-DF2": [-0.2, 4.2, 6.9], "optB88-vdW": [-3.9, 1.3, 4.5], "spread": [8.2, 6.4, 5.2]}}}}, "Al₂O₃": {"note": "These take the layer as given, though r²SCAN+rVV10 doesn't show it to stay at 250 or 400 or 550 °C.", "not_searched": ["The products of scission of its Mo–Cl bond were only the bound precursor, with a bridging ligand."], "whole_molecule": {"held_by": "bonding of its Cl to the face's Al, bonding of its Mo to the face's O and hydrogen bonding of its Cl to the face's H", "shortest_distances_Å": {"its Cl to the face's H": 2.54, "its Mo to the face's O": 2.31, "its Cl to the face's Al": 2.33}, "height_of_its_Mo_above_the_undisturbed_layer's_highest_heavy_atom_Å": -0.2, "bader_charge_of_the_bound_molecule_e": -0.75, "binding_energy_eV": {"r²SCAN+rVV10": -1.79, "rev-vdW-DF2": -1.47, "optB88-vdW": -1.77, "HSE06-D3(BJ)": -1.79, "spread": "0.32 eV (18%)"}, "vibrations": "estimated", "desorption": {"log10_prefactor_per_second_at_400_C": 17.7, "log10_rate_constant_per_second": {"r²SCAN+rVV10": [0.5, 4.3, 6.8], "rev-vdW-DF2": [3.5, 6.7, 8.7], "optB88-vdW": [0.7, 4.5, 6.9], "HSE06-D3(BJ)": [0.4, 4.3, 6.7], "spread": [3.1, 2.4, 2.0]}}}}}, "comparison": {"about": "These are calculated steps on ideal slabs, and no forecast of whether or where a film grows, even where the methods agree. A rule that we built on such steps called 22 of 50 published cases of selective deposition rightly (44%), where always saying “no selectivity” gets 25. What follows comes from the same states as the rates above. The precursor's uptake is how often an empty site gains it for at least a second. Where the bound molecule stays that long, every collision is assumed to count, less any that a calculated saddle before that state turns back. Otherwise it's the collisions times the chance of its likeliest reaction that leaves its central atom there. It has a range where a product can fall back or carry that atom off, or where the whole molecule, if it ignored its neighbours, would fill most sites but leaves within a second, as the further step that uses that state up takes a second or no time. Where r²SCAN+rVV10 has a by-product leave within that second, its calculated exit is the further step, and gives no range. By our own criterion the inhibitor stays where a lone molecule takes the layer's form within 100 s at 100 Pa, and then can't return to the gas within a second. A form that loses an H to a metal, or an acidic one to a bare metallic nitride's N or a metal's adsorbed O (whose hop to the metal is assumed), stays instead unless it's over 0.2 eV uphill in free energy, with that H adsorbed or gone as H₂ at 0.1 Pa, and always where we lack the H's energy. The layer is then taken to be complete, unless heat removes one of its molecules, or takes one over the top of a scission on a metal (other than a β hydrogen's), within a second, which may only thin it, and the precursor then has no rate. Nor has it where a form that wouldn't last crosses such a top, or loses one of two fragments other than H, sooner than it returns to the gas. Otherwise, where no form stays the surface is taken to be clean, though a few molecules may still break there, and where only another form does, whose layer wasn't calculated, the precursor has no rate. A layer is full by our own cut-off on what a further molecule gains, and a missing molecule's site is as it was before the inhibitor came. Further bonds, cross-links and reactions of a molecule's leftover ligands are left out, and only a few sorts of loss were searched. A form that has given off a by-product is assumed not to return, though on a hydroxylated oxide it might, by taking a neighbouring OH's proton.", "the_inhibitor's_fate": {"TiN(100)": {"note": "These leave out its decomposition, which has no calculated rate.", "r²SCAN+rVV10": ["stays unless it decomposes", "stays unless it decomposes", "stays unless it decomposes"], "rev-vdW-DF2": ["stays unless it decomposes", "stays but may not fill its layer", "stays but may not fill its layer"], "optB88-vdW": ["stays unless it decomposes", "stays unless it decomposes", "stays unless it decomposes"]}, "Al₂O₃": {"r²SCAN+rVV10": ["has no known fate (its layer's energies and a lone molecule's disagree)", "has no known fate (its layer's energies and a lone molecule's disagree)", "thins or decomposes"], "rev-vdW-DF2": ["has no known fate (its layer's energies and a lone molecule's disagree)", "has no known fate (its layer's energies and a lone molecule's disagree)", "has no known fate (its layer's energies and a lone molecule's disagree)"], "optB88-vdW": ["has no known fate (its layer's energies and a lone molecule's disagree)", "has no known fate (its layer's energies and a lone molecule's disagree)", "thins or decomposes"], "HSE06-D3(BJ)": ["has no known fate (its layer's energies and a lone molecule's disagree)", "has no known fate (its layer's energies and a lone molecule's disagree)", "thins or decomposes"], "ωB97M-V": ["has no known fate (its layer's energies and a lone molecule's disagree)", "has no known fate (its layer's energies and a lone molecule's disagree)", "thins or decomposes"]}}, "log10_of_the_precursor's_uptake_on_TiN(100)_over_that_on_Al₂O₃": {"without the inhibitor": {"r²SCAN+rVV10": [0.0, 0.0, 0.0], "rev-vdW-DF2": [0.0, 0.0, 0.0], "optB88-vdW": [0.0, 0.0, 0.0], "spread": [0.0, 0.0, 0.0]}}, "at_400_C": {"without the inhibitor": "By r²SCAN+rVV10, on TiN(100) the precursor binds by 6.6 eV and stays, and is assumed to be taken up at every collision, which is an upper limit, as any barrier on its way in is left out. On Al₂O₃ the precursor is taken up by reacting (O–H* + MoCl₅ → O–MoCl₄* + HCl), at about 10^4 s⁻¹. On Al₂O₃ part of that reaction's way has no calculated top, so the rate may be too high. Its calculated uptake is within tenfold on the two by all 3 methods. It's over 1 s⁻¹ on both by all 3 methods."}}, "run_times": {"about": "Measured hours of all the calculations that this pair draws on, most of which other records share. A card is a GPU.", "programs": ["dft", "dft", "PET-MAD-S 1.6.0", "simple-dftd3 1.7"], "r²SCAN+rVV10": {"core_hours": 1545.19}, "rev-vdW-DF2": {"core_hours": 143.17}, "optB88-vdW": {"core_hours": 150.82}, "HSE06-D3(BJ)": {"core_hours": 1.97, "card_hours": 0.3}, "ωB97M-V": {"core_hours": 1.61, "card_hours": 0.2}, "searches, and other runs": {"core_hours": 589.27, "card_hours": 0.33}}}